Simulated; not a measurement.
{"formula": "Y2Pt4ZnSn3", "space_group": "P-4m2", "property": "optical response and colour of a metal", "method": {"name": "r²SCAN", "program": "dft", "known_error": "In our tests on 21 metals, its reflectance near 633 nm missed the measured one by 4 percentage points in the median, but by 19 to 28 in copper, TiN and AuAl₂, and in an earlier test by 38 in VN."}, "notes": ["The spectrum is that of independent particles, without local fields or spin–orbit coupling. The free electrons' damping isn't calculated, but taken as 0.1 eV. The transitions between bands are smeared by 0.1 eV, and their lifetimes, which would smooth peaks and dips, are left out.", "A reflectance is a flat surface's at normal incidence, and the colour is that of its mirror reflection in daylight. They and ε are means over polarisations. The film is free-standing and has that mean ε, and the sunlight is AM1.5G. The sphere is far smaller than the wavelength, and a value for a range is a mean over photon energy. The dip is the lowest clear local minimum from 390 to 750 nm, and its place is only rough.", "The lowest plasmon is taken as the first energy at which ε₁ rises through zero with an ε₂ under 2, or under 5 if that zero is sharp. The strongest peak of energy loss can lie far higher. Over 8 eV ε₁ often grazes zero, so the plasmon can be many eV wide, and another zero could have counted. Its energy hasn't been tested against measurement."], "values": {"unscreened_plasma_energy_of_free_electrons_eV": 4.41, "least_unscreened_plasma_energy_over_polarisations_eV": 3.16, "polarisation_of_plasmon_and_onset": "across c", "lowest_plasmon_eV": 14.29, "interband_onset_eV": null, "reflectance_percent": {"450 nm": 38, "550 nm": 40, "633 nm": 51, "650 nm": 52}, "permittivity_at_633_nm": {"ε1": -3.6, "ε2": 11}, "dip_in_reflectance": {"wavelength_nm": 450, "reflectance_percent": 38}, "interband_ε2": {"0.5 eV": 85, "0.75 eV": 39, "1 eV": 30, "1.25 eV": 21, "1.5 eV": 17, "2 eV": 10, "3 eV": 11, "5 eV": 6.8}, "plasmonic_quality_−ε1/ε2_at_633_nm": 0.34, "colour_CIELAB": {"L*": 71, "a*": 7, "b*": 5, "C*": 9}, "sunlight_absorbed_by_an_opaque_piece_percent": 42, "daylight_through_a_10_nm_film_percent": 42, "width_of_hyperbolic_range_eV": 0.0, "absorption_of_a_small_sphere_in_water_um2_per_um3": {"400 to 700 nm": 21, "700 to 1350 nm": 7.1}, "mean_interband_ε2_from_800_to_2500_nm": 34}, "structure": {"cell": {"a": 4.313, "c": 11.162}, "sites": [["Y", "2g", 0, 0.5, 0.2637], ["Pt", "1a", 0, 0, 0], ["Pt", "1b", 0.5, 0.5, 0], ["Pt", "2g", 0, 0.5, 0.635], ["Zn", "1c", 0.5, 0.5, 0.5], ["Sn", "1d", 0, 0, 0.5], ["Sn", "2g", 0, 0.5, 0.8634]], "relaxed_in": "r²SCAN", "starting_structure": "a guess, made by putting other elements into a known structure and scaling its cell"}, "ground_state": {"method": "r²SCAN", "program": "dft", "energy_above_hull_meV_per_atom": 123, "magnetic_order": "none"}, "notes_on_the_results": {"notes": ["The free electrons' plasma energy is 4.41 eV (4.9 across c and 3.2 along c). The plasmon is given for light polarised across c, where the crystal conducts best. That polarisation's ε₁ first rises through zero at 2.15 eV, but with an ε₂ of 8.8 that is too damped to count as a plasmon. The lowest zero that is sharp, or has little loss, is the plasmon at 14.29 eV.", "Up to 8 eV, the mean ε₂ of the transitions between bands has a local peak of 12 at 3.7 eV. For light polarised across c, the ε₂ of the transitions between bands is already over 1 at 0.3 eV, the lowest energy that is looked at, so no onset is given. A clear window, in which it stays under 1 just above the plasmon, is looked for only where the plasmon lies under 5 eV.", "At 633 nm, by axis, ε is −1.6 + 10i across c and −7.8 + 12i along c. Depending on the polarisation, it reflects 46% across c and 62% along c, a contrast of 16 points.", "The absorption of a small sphere of it in water has no strong, clear peak between 0.5 and 5 eV, but rises to 69 μm² per μm³ by 5 eV. The sphere's plasmon needs ε₁ near −3.5 and a small ε₂.", "From 2.15 eV to 2.40 eV, ε₁ is negative for one polarisation and positive for another, and that is the widest of several such stretches. But to count as hyperbolic it has to be larger in size than ε₂ in both, and no such range is 0.05 eV wide. Within that stretch it comes nearest at 2.27 eV, where ε is 1.9 + 8.8i across c and −1.9 + 8.5i along c."]}, "run_times": {"this_property": ["r²SCAN single point with independent-particle optics (10 atoms, 294 k-points, 147-point k-mesh for the optics, 168 bands, k·p interpolation between the k-points): 97 s on 4 vCPUs (AMD EPYC)."]}}